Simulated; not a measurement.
{"formula": "CuRhS2", "space_group": "R-3m", "property": "band gap", "method": {"name": "HSE06, without phonons or spin–orbit coupling, but for the values that name the coupling", "program": "dft"}, "notes": ["HSE06's band edges were sought on its k-mesh, at points where the ground state's bands lie at or near their edges, and where its own levels pointed to a narrower gap. So a place that symmetry doesn't fix is usually taken from those bands, and is only rough.", "Coordinates of k are in the reciprocal axes of the conventional cell."], "structure": {"cell": {"a": 3.55, "c": 19.954}, "sites": [["Cu", "3a", 0, 0, 0], ["Rh", "3b", 0, 0, 0.5], ["S", "6c", 0, 0, 0.1068]], "relaxed_in": "r²SCAN", "starting_structure": "a calculated one from the Alexandria database"}, "values": {"band_gap_eV": 1.66, "gap_type": "indirect", "valence_top_at": "near k = (0.12, 0, 1.25)", "conduction_bottom_at": "near k = (0, 0.3, 0.88)", "least_direct_gap_eV": 2.23, "least_direct_gap_at": "near k = (0, 0.26, 0.96)", "band_gap_with_spin_orbit_eV": 1.65}, "ground_state": {"method": "r²SCAN", "program": "dft", "energy_above_hull_meV_per_atom": 47, "band_gap_eV": 0.89, "magnetic_order": "none"}, "notes_on_the_results": {"notes": ["The gap with spin–orbit coupling is HSE06's, less the 0.01 eV that the coupling takes from the gap in r²SCAN on this structure."], "on_the_method": {"known_error": "In our tests on 13 compounds of Ru, Rh or Os without moments, to which it gave under 2.3 eV, HSE06's gap was always wider than the measured one, by 0.35 eV on average."}}, "run_times": {"this_property": ["HSE06 single point with band energies (4 atoms, 256 k-points, bands at 5 k-points): 17 s on 16 vCPUs (AMD EPYC).", "r²SCAN+SOC single point with band energies (4 atoms, 196 k-points, with a search for the band edges over many further k-points): 12 s on 4 vCPUs (AMD EPYC).", "Together these used 5.3 vCPU-minutes.", "Of these, the runs added for a study of the band edges with spin–orbit coupling (methods run: r²SCAN+SOC) used 48 vCPU-seconds.", "A calculation may also rest on runs that weren't added for it."]}}